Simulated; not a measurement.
{"formula": "NaBi2USe6", "space_group": "R3", "property": "refractive index and optical absorption", "method": {"name": "r²SCAN+rVV10 by independent particles, moved to HSE06's gap, without excitons, local fields, phonons or spin–orbit coupling", "program": "dft", "known_error": "We have no test on magnets, and in our tests on 54 other crystals with direct gaps over 1.2 eV, it missed the refractive index measured below the gap by 3% on average."}, "notes": ["In a magnet one shift for all transitions is crude, and those within an ion's own shell, which colour many such crystals, are missing. With Bi and uranium, spin–orbit coupling could lower the edge by anything from almost nothing to about 1.2 eV, and no value from this spectrum is corrected for that. If p, d or f levels of Bi and uranium form a band edge, spin–orbit coupling mixes them, which can brighten a weak or forbidden transition, though not one that parity forbids, and can shrink the spread between polarisations. r²SCAN+rVV10 misplaces the f levels of uranium, so the transitions from or to them are unreliable.", "Spin–orbit coupling, which is left out, splits a partly filled f shell, and may change the gap and this spectrum markedly.", "The onsets share the error of HSE06's gap. We have no test on such magnets, and in our tests on four magnetic dioxides of actinides HSE06 missed the measured gap by 0.3 eV on average.", "The remaining notes are on the crystal's structure and ground state.", "A partly filled 5f shell has several states in r²SCAN, and a calculation can end in one that is up to 0.1 eV per atom above the lowest, with another gap and another ranking of the magnetic orders.", "The ground state's moments on uranium are the spins alone, without the orbital moments that spin–orbit coupling brings. The real moments on uranium, and their order, may be quite different, or they may vanish.", "r²SCAN puts the filled 5f levels of uranium too high and the empty ones too low, so the real gap may be much wider than r²SCAN's.", "The ground state's two gaps alone don't show whether spin–orbit coupling has inverted the bands.", "With spin–orbit coupling a gap in r²SCAN+rVV10 is usually too narrow, unless the bands are inverted, so it needn't be nearer the real one than the gap without.", "r²SCAN+rVV10 can choose the wrong magnetic order, or give one to a crystal that really has none."], "caution": "Some of these results are doubtful; see the notes after them.", "values": {"refractive_index_at_long_wavelengths": 3.17, "electronic_permittivity": 10.0, "refractive_index_at_589_nm": 4.07, "refractive_index_at_589_nm_by_polarisation": {"across c": 4.03, "along c": 4.13}, "birefringence_at_long_wavelengths": 0.03, "birefringence_at_589_nm": 0.101, "abbe_number": null, "onset_of_direct_absorption_at_1_per_μm_eV": 1.81, "onset_above_band_gap_eV": 0.21, "onset_of_direct_absorption_at_10_per_μm_eV": 2.09, "direct_absorption_at_589_nm_per_μm": 11, "efficiency_of_an_ideal_solar_cell_0.5_μm_thick_by_direct_absorption_percent": 22.8}, "structure": {"cell": {"a": 7.245, "c": 19.407}, "sites": [["Na", "3a", 0, 0, 0], ["Bi", "3a", 0, 0, 0.1941], ["Bi", "3a", 0, 0, 0.7007], ["U", "3a", 0, 0, 0.5085], ["Se", "9b", 0.0037, 0.7033, 0.5972], ["Se", "9b", 0.03, 0.332, 0.0992]], "relaxed_in": "r²SCAN+rVV10", "starting_structure": "a calculated one from the Alexandria database"}, "ground_state": {"method": "r²SCAN+rVV10", "program": "dft", "energy_above_hull_meV_per_atom": 70, "magnetic_order": "ferromagnetic", "kind_of_order_is_decided_in_this_method": false}, "notes_on_the_results": {"notes": ["Every transition is moved up by 0.43 eV, which makes the least direct gap 1.78 eV, as in HSE06. The band gap in HSE06 is 1.60 eV, and without a phonon or the flip of a spin nothing is absorbed between the two.", "The transition across r²SCAN+rVV10's least direct gap, at Γ, is weak: its Kane energy 2|p|²/m is 0.45 eV, as a mean over polarisations (0.68 across c and 0.00 along c). That is summed over the 2 transitions within about 0.03 eV of the lowest. The first transition at that point whose mean Kane energy is 1 eV or more lies 0.38 eV higher.", "Some polarisation reaches 1 per μm at 1.80 eV, and at 1.90 eV all of them do, a spread of 0.10 eV. By axis, it is first reached at 1.80 eV across c and 1.90 eV along c.", "Up to 9 eV, the mean ε₂, smoothed by 0.1 eV, has peaks of 16 at 3.4 eV and 5.3 at 8.0 eV.", "Light of 589 nm lies above the direct gap, so the index there is the real part of a complex one, which we haven't tested and which can change fast with the wavelength. The mean index rises by 0.1113 from 656 to 486 nm, for an Abbe number of 27.5, which doesn't count, since the crystal absorbs at or near those wavelengths.", "Sunlight (AM1.5G) offers 25.4 mA/cm² above the band gap of 1.60 eV, of which a film 500 nm thick on a mirror, with no reflection at its front, absorbs 19.1 by direct transitions. With only the radiative loss of a perfect absorber with that gap, a film's efficiency would be 22.8%.", "The remaining notes are on the crystal's structure and ground state.", "The magnetic order is undecided, since the lowest states are too close to rank with confidence. The spins lie 7.2 Å or more apart and hardly couple, so they would be paramagnetic at all but the lowest temperatures."]}, "run_times": {"this_property": ["HSE06 single point with band energies, 2 runs (10 atoms, 3×3×3 k-mesh, bands at 3 k-points, spin-polarised): 3.8 to 7.0 min each on 16 vCPUs (Intel Xeon).", "PBEsol+U single point, 3 runs (10 atoms, 2×2×2 k-mesh, spin-polarised): 10 to 60 s each on 4 vCPUs (Intel Xeon), summing to 96 s.", "PBEsol+U search for the lowest filling of the orbitals (10 atoms, 2×2×2 k-mesh, spin-polarised, light settings): 4.0 min on 4 vCPUs (Intel Xeon).", "r²SCAN+rVV10 single point with independent-particle optics, 2 runs (10 atoms, 150 k-points, spin-polarised): 71 s (1 k-point for the optics, 29 empty bands) and 11 min (65 empty bands, k·p interpolation between the k-points) on 16 vCPUs (Intel Xeon).", "Together these used 6.6 vCPU-hours."]}}